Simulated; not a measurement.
{"formula": "Cu2Al2Te3S", "space_group": "C2", "property": "point defect", "of": {"defect": "Te vacancy", "site": ["Te", "2a", 0, 0.7277, 0]}, "method": {"name": "r²SCAN+rVV10 supercell at one k-point, searched from several starting structures in PBEsol, corrected for its size, and set against HSE06's band edges", "program": "VASP 6.6.1, with our DFT code for the band edges and the permittivity, and pydefect 0.10.1 for the correction", "known_error": "Seven anion vacancies' levels were 0.6 eV from measured ones on average; formation energies were 0.5 eV off for Schottky and Frenkel pairs, nearly all in halides, and a like calculation of neutral oxygen vacancies was 0.8 eV off."}, "notes": ["Charges from +2 to −4 were calculated, in a supercell of 48 atoms whose images lie 10.9 Å apart. There, at one mean-value k-point, away from Γ, VASP relaxed 22 defect structures with PBEsol, and then, with r²SCAN+rVV10, the best at each charge that the defect held. A relaxation stops, often at its first step in the second functional, once it is predicted to gain under 4 meV more in the first or 8 meV in the second, and that gain is counted. One that runs out of steps may have up to 50 meV left. The size correction (after Kumagai and Oba) uses a static permittivity of 9.6 to 10.1 by axis. Of two sites it is on the one that is lowest at a charge of +2, by 0.62 eV in PBEsol. Its other charges were started only there, and on another site its levels may differ.", "The remaining notes are on the crystal's structure and ground state.", "r²SCAN+rVV10 puts Cu's and Ag's filled d levels too high, so such a compound's gap is typically 0.6 to 1.1 eV too narrow, and can close."], "caution": "Some of these results are doubtful; see the notes after them.", "structure": {"cell": {"a": 12.879, "b": 5.823, "c": 5.836, "beta": 116.21}, "sites": [["Cu", "4c", 0.1137, 0, 0.8369], ["Al", "4c", 0.1178, 0.4522, 0.387], ["Te", "2a", 0, 0.7277, 0], ["Te", "4c", 0.2496, 0.7212, 0.7611], ["S", "2b", 0, 0.229, 0.5]], "relaxed_in": "r²SCAN+rVV10", "starting_structure": "a calculated one from the Open Quantum Materials Database"}, "values": {"host_band_gap_eV": 2.06, "stable_charges": [2, 0, -1, -2], "further_charges_may_be_stable": true, "transition_levels": [{"charges": "+2/0", "above_valence_band_eV": 0.48, "below_conduction_band_eV": 1.58}, {"charges": "0/-1", "above_valence_band_eV": 1.15, "below_conduction_band_eV": 0.91}, {"charges": "-1/-2", "above_valence_band_eV": 1.64, "below_conduction_band_eV": 0.42}], "formation_energy_with_fermi_level_at_valence_band_top_eV": {"+2": 1.83, "+1": 2.95, "0": 2.79, "-1": 3.94, "-2": 5.58, "-3": 8.05}, "formation_energy_with_fermi_level_in_mid_gap_eV": 2.79, "growth_for_these_energies": {"favours_the_defect": "most", "chemical_potentials_from_elements_at_0_K_eV": {"Te": -0.19}, "in_equilibrium_with": ["the phases into which the crystal would decompose, in its place", "elemental Cu", "solid Cu₇Te₄ from OQMD"]}, "unpaired_electrons": {"+2": 0, "0": 0, "-1": 1, "-2": 0}, "capture_of_a_carrier": {"charge_before": -1, "captures": "hole", "zero_phonon_line_eV": 1.15, "relaxation_energy_eV": 0.15, "mean_phonon_energy_meV": null, "huang_rhys_factor": null, "classical_barrier_to_nonradiative_capture_eV": null, "emission_peak_if_radiative_eV": 1.0, "emission_width_at_300_K_eV": 0.22}}, "ground_state": {"method": "r²SCAN+rVV10", "program": "our DFT code", "energy_above_hull_meV_per_atom": 33, "magnetic_order": "none"}, "notes_on_the_results": {"notes": ["Aligned by the mean electrostatic potential, HSE06's valence-band top lies 0.55 eV below r²SCAN+rVV10's, and its conduction-band bottom 0.09 eV above r²SCAN+rVV10's, whose gap is 1.42 eV with the supercell's settings. These values leave out spin–orbit coupling, which narrows the ground state's gap by 0.07 eV. Unless it is said below, a deep level stays put while those edges move, so its depth changes by that edge's shift.", "The level (+2/0) takes more than one electron at once (negative U), and there the charge +1 lies 0.64 eV higher.", "At a charge of +2, one Al atom nearby moves 1.2 Å away from the site, and then has 1 S at 2.25 Å, 2 Te at 2.59 Å and 1 Cu at 2.62 Å, while one other Al atom moves 1.2 Å away from the site. At a charge of 0, its 2 nearest Cu (at first 2.61 Å away) move about 0.55 Å outwards, and its 2 nearest Al (at first 2.64 Å away) move about 0.5 Å inwards. At a charge of −1, with one unpaired electron and 64% of the atoms' spin on two Cu, two Al and two Te, one Cu atom nearby moves 1.7 Å towards the site, and then has 1 Cu at 2.35 Å, 2 Al at 2.52 to 2.72 Å and 1 Te at 2.69 Å, while one other Cu atom moves 1.6 Å towards the site. At a charge of −2, one Cu atom nearby moves 1.8 Å towards the site, and then has 1 Cu at 2.33 Å, 2 Al at 2.42 to 2.68 Å and 1 Te at 2.73 Å, while one other Cu atom moves 1.6 Å towards the site.", "These energies put the crystal 33 meV per atom above its competing phases of other formulas, so it is taken as level with them, which narrows the chemical potentials' range or fixes them.", "At a charge of −1 the defect can capture a hole from the valence-band top, which frees 1.15 eV. The atoms then rearrange, by 26.8 amu^½ Å in mass-weighted distance, and give 0.15 eV to phonons, so the emission peaks at 1.00 eV. Of that relaxation, 0.03 eV is the correction for the cell's size, mostly for the ions' polarisation beyond it. The motion and its forces are only those within the cell. An atom moves by 1.5 Å or more, so that distance is too long if a like site lies nearer. By the forces that set off that motion, the phonons' mean energy is 23 meV, and so the Huang–Rhys factor is 6.6. That makes the band 0.14 eV wide at half its height in the cold, and 0.22 eV at 300 K. The two states' parabolas cross 1.6 eV up, which is the classical barrier to capture without light. Any error in HSE06's gap passes into these energies. One pair of parabolas doesn't describe so long a move, so the phonons' energy, the Huang–Rhys factor and the barrier can't be trusted. In our tests in GaN, this method's emission peaks were 0.15 to 0.9 eV too low.", "A separate search, for the crystal's doping limits, found this defect lower, with a formation energy at the valence-band top of 3.67 eV at a charge of −1, though perhaps on another site. So a stable charge or a level may be missing or wrong here.", "With the Fermi level at the valence-band top, the formation energy is 11.23 eV at a charge of −4. By these runs that charge is never stable, and in a larger cell the defect may not keep it.", "The size correction reaches 2.2 eV, so the energy at a charge of −3 is less sure. The level (+2/0) lies inside r²SCAN's own valence band, and would leave the gap if it moved with that edge to HSE06's. Only the nearest neighbours are listed, so longer bonds may be left out."]}, "run_times": {"this_property": ["Our DFT code, r²SCAN single point, 2 runs (8 atoms): 8 s (48 k-points) and 55 s (200 k-points) on 4 vCPUs.", "Our DFT code, r²SCAN single point with band energies, 3 runs (8 atoms): from 7 s (48 k-points, bands at 20 k-points) to 31 s (48 k-points, bands at 106 k-points) on 4 vCPUs, summing to 51 s.", "Our DFT code, HSE06 single point with band energies (8 atoms, 75 k-points, bands at 3 k-points): 91 s on 16 vCPUs (AMD EPYC).", "Our DFT code, r²SCAN DFPT Γ-point phonons, permittivity and Born charges with their ground state (8 atoms, 128 k-points, further k-points of its own for the field's response): 1.9 min on 16 vCPUs (AMD EPYC).", "pydefect, finite-size charge corrections, 27 runs: 2 to 5 s each on 4 vCPUs (AMD EPYC), summing to 69 s.", "Its runs, timed or not, include those on the perfect crystal, and any on an element, but not those behind its hull of competing phases."]}}